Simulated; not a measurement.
{"formula": "NaLi3TiSe4", "space_group": "P-43m", "property": "effective masses", "method": {"name": "r²SCAN+rVV10 without spin–orbit coupling or phonons, as the bare bands' conductivity masses, averaged over each edge's carriers at 300 K", "program": "The DFT code and BoltzTraP2 26.3.1", "known_error": "In our tests against HSE06 with spin–orbit coupling, r²SCAN's mean masses were 8% off for the electrons of 12 semiconductors and 13% off for the holes of nine, which were mostly too light."}, "notes": ["The distance to the next band is the least at one k-point, among the states within 0.1 eV of the edge.", "The remaining notes are on the crystal's structure and ground state.", "The gap in r²SCAN+rVV10 is typically 20 to 30% too narrow, by our tests."], "caution": "Some of these results are doubtful; see the notes after them.", "structure": {"cell": {"a": 6.121}, "sites": [["Na", "1a", 0, 0, 0], ["Li", "3c", 0, 0.5, 0.5], ["Ti", "1b", 0.5, 0.5, 0.5], ["Se", "4e", 0.276, 0.276, 0.276]], "relaxed_in": "r²SCAN+rVV10", "starting_structure": "a calculated one, made by putting other elements into a structure from the Materials Project or the Crystallography Open Database and relaxing it with the learned potential PET-OMat"}, "values": {"electron_mass_mₑ": 2.5, "electron_density_of_states_mass_mₑ": 7.3, "effective_density_of_conduction_states_at_300_K_per_cm3": 4.9e+20, "conduction_bottom_at": "Γ", "distance_to_the_next_conduction_band_eV": 0.0, "hole_mass_mₑ": 1.6, "hole_density_of_states_mass_mₑ": 4.1, "effective_density_of_valence_states_at_300_K_per_cm3": 2.1e+20, "valence_top_at": "M", "distance_to_the_next_valence_band_eV": 0.0}, "ground_state": {"method": "r²SCAN+rVV10", "program": "dft", "energy_above_hull_meV_per_atom": 41, "magnetic_order": "none"}, "notes_on_the_results": {"notes": ["Two bands meet at the conduction bottom, to within 5 meV.", "HSE06 puts the conduction bottom at X, so the electrons' masses may differ from these."]}, "run_times": {"this_property": ["r²SCAN+rVV10 single point with band energies, 2 runs (9 atoms, 54 k-points): 15 s (bands at 19 k-points) and 28 s (bands at 52 k-points) on 4 vCPUs (Intel Xeon).", "r²SCAN+rVV10 single point with band energies, 4 runs (9 atoms, 54 k-points): from 9 s (bands at 106 k-points) to 17 s (bands at 238 k-points) on 16 vCPUs, summing to 51 s.", "BoltzTraP2, band interpolation and Boltzmann transport (9 atoms, 6 bands, 375 irreducible k-points): 12 s on 4 vCPUs (AMD EPYC).", "Together these used 17 vCPU-minutes."]}}